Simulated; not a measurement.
{"formula": "Na4NpO5", "space_group": "I4/m", "property": "altermagnetism and spin splitting", "method": {"name": "r²SCAN+U (U = 1 eV on Np)", "program": "dft", "known_error": "Its classing of a given order agreed with a second analysis for all 137 antiferromagnets in our tests, so it is as sure as the calculated order and structure."}, "notes": ["The values leave out spin–orbit coupling.", "The remaining notes are on the crystal's structure and ground state.", "The moments on neptunium are the spins alone, without the orbital moment, which opposes the spin and is usually as large or larger. The real moments on neptunium, and their order, may be quite different, or they may vanish.", "With spin–orbit coupling a gap in r²SCAN+U is usually too narrow, so it needn't be nearer the real one than the gap without.", "r²SCAN+U can choose the wrong magnetic order, or give one to a crystal that really has none."], "caution": "The crystal's structure or ground state is in some doubt; see the notes after the results.", "values": {"is_altermagnet": false, "largest_spin_moment_within_a_sphere_μB": 1.02}, "structure": {"cell": {"a": 7.468, "c": 4.617}, "sites": [["Na", "8h", 0.1973, 0.4025, 0], ["Np", "2a", 0, 0, 0], ["O", "2b", 0, 0, 0.5], ["O", "8h", 0.0784, 0.7435, 0]], "relaxed_in": "r²SCAN+U (U = 1 eV on Np)", "starting_structure": "a measured one from the Crystallography Open Database"}, "ground_state": {"method": "r²SCAN+U", "program": "dft", "energy_above_hull_meV_per_atom": 0, "magnetic_order": "antiferromagnetic"}, "notes_on_the_results": {"notes": ["In the calculated order, spins are opposed in all of the Np–Np pairs at 4.62 Å and in half at 5.76 Å. The real crystal's pattern can be another.", "It isn't an altermagnet, since a translation takes one spin's atoms to the other's, which makes the two spins' bands the same at every k-point. None of the orders that were searched is one.", "The remaining notes are on the crystal's structure and ground state.", "The ground state's band edges weren't searched for again with spin–orbit coupling, so its gap with that may be too wide."]}}